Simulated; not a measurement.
{"formula": "SrCeCuSe4", "space_group": "P2_1/m", "property": "orbital make-up of the electronic states", "method": {"name": "r²SCAN+rVV10, with Löwdin's projections of the states", "program": "our DFT code", "known_error": "In our tests on 61 crystals, our DFT code and VASP agreed within 0.05 eV on a centre and 1 point on a share nine times in ten, but another choice of orbitals often changes a share by 10 to 60% of itself, and typically moves a centre by 0.1 eV, or by 0.3 for an early metal's d and 0.7 for a metal's p."}, "notes": ["Our DFT code projects the states on free atoms' orbitals, made orthogonal by Löwdin's method, and our own script averages over energy, so counts and shares are approximate.", "A shell's centre is the mean energy of the middle 80% of its filled states, over all its element's atoms, and its marks are the means around their 10% and 90% points. Its count includes its share of the bonds, so a formally empty shell has one too.", "Energies are from the Fermi level, and states are counted down to −12 eV, or −17 for Ce 5d and Se 4p. A shell may have gaps between its marks, so its centre is a mean and needn't be a level. Weight in a distant band can pull a mark far out, and the centre too.", "Densities of states are of both spins, and are converged to about 5%, except beside narrow peaks and in dips. Those at the Fermi level are averaged over about 0.1 eV, so beside a steep edge they take in its tail.", "The rest of the states lies in shells that aren't named, such as most elements' outer s, or in no orbital, as between the atoms. Most metals' empty p shells aren't projected on, so their neighbours' counts and shares take in part of that weight.", "The empty d shell of Sr is projected on for the shares, and not for the counts.", "The d shells of Sr and Ce are wide enough to take in part of the neighbours' states, so their weight in the filled states and at the Fermi level can be too high.", "These states are calculated without spin–orbit coupling, which would split Ce 4f and Se 4p.", "The remaining notes are on the crystal's structure and ground state.", "r²SCAN leaves the 4f electron of trivalent Ce at the Fermi level, which can make an insulator a metal. A partly filled 4f shell has several states in r²SCAN, and a calculation can end in one that is up to 0.1 eV per atom above the lowest.", "r²SCAN+rVV10 can give a metal moments that are too large, or that the real one lacks, and can choose the wrong order."], "caution": "The crystal's structure or ground state is in some doubt; see the notes after the results.", "values": {"filled_shells": {"Ce 5d": {"electrons_per_atom": 2.1, "centre_eV": null, "lower_mark_eV": null, "upper_mark_eV": -1.1}, "Ce 4f": {"electrons_per_atom": 1.1, "centre_eV": -0.66, "lower_mark_eV": -2.3, "upper_mark_eV": 0.0}, "Cu 3d": {"electrons_per_atom": 9.6, "centre_eV": -2.44, "lower_mark_eV": -3.7, "upper_mark_eV": -0.9}, "Se 4p": {"electrons_per_atom": 4.7, "centre_eV": -2.67, "lower_mark_eV": -4.7, "upper_mark_eV": -0.8}}, "states_at_the_fermi_level_per_eV_per_atom": 0.52, "mean_states_per_eV_per_atom_in_ranges_from_the_fermi_level": {"−1.5 to 0 eV": 0.83, "−0.3 to 0 eV": 0.3, "0 to 0.3 eV": 0.37, "0 to 1.5 eV": 1.25}, "shares_at_the_fermi_level_percent": {"Ce 4f": 79, "Se 4p": 14, "Cu 3d": 4, "Ce 5d": 1, "the rest": 2}, "states_at_the_fermi_level_per_eV_per_atom_of_its_element": {"Sr 4d": 0.017, "Ce 5d": 0.047, "Ce 4f": 2.85, "Cu 3d": 0.13, "Se 4p": 0.13}}, "structure": {"cell": {"a": 7.18, "b": 5.747, "c": 8.68, "beta": 107.21}, "sites": [["Sr", "2e", 0.2309, 0.25, 0.4348], ["Ce", "2e", 0.227, 0.25, 0.9354], ["Cu", "2e", 0.757, 0.25, 0.8156], ["Se", "2e", 0.9202, 0.25, 0.0953], ["Se", "2e", 0.9346, 0.25, 0.6262], ["Se", "4f", 0.4852, 0.5101, 0.7622]], "relaxed_in": "r²SCAN+rVV10", "starting_structure": "a calculated one from the Alexandria database"}, "ground_state": {"method": "r²SCAN+rVV10", "program": "our DFT code", "energy_above_hull_meV_per_atom": 8, "magnetic_order": "antiferromagnetic"}, "notes_on_the_results": {"notes": ["Part of Ce 5d lies far down, among the s bands, which pull its lower mark down to −11.7 eV, and can pull its centre too, which comes out at −3.61 eV, so neither is given as a value.", "Within 1.5 eV of the Fermi level the density of states, per eV and atom and averaged over about 0.1 eV, is highest (3.84) at +1.10 eV. It stays above half of that from +0.98 to +1.28 eV. Within 1.5 eV of the Fermi level it is lowest (0.18) at −0.20 eV.", "The remaining notes are on the crystal's structure and ground state.", "In its magnetic order, a distortion shifts atoms by up to 0.01 Å, which is averaged out in the structure that is given."]}, "run_times": {"this_property": ["Our DFT code, r²SCAN+rVV10 single point with density of states, 2 runs (28 atoms, 75 k-points, 480-point k-mesh for the density of states, spin-polarised): 17 to 20 min each on 16 vCPUs (Intel Xeon).", "Our DFT code, r²SCAN+rVV10 single point with density of states, 2 runs (28 atoms, 280 k-points, 480-point k-mesh for the density of states, spin-polarised): 32 to 59 min each on 32 vCPUs.", "Our DFT code, r²SCAN+rVV10 single point with density of states, with its SCF unconverged, 2 runs (28 atoms, 280 k-points, 480-point k-mesh for the density of states, spin-polarised): 26 to 33 min each on 32 vCPUs (Intel Xeon).", "Together these used 90 vCPU-hours.", "Of these, the runs added for the analysis of the shells (methods run: r²SCAN+rVV10) used 54 vCPU-hours.", "Of these, the runs added for the analysis of the Fermi level (methods run: r²SCAN+rVV10) used 36 vCPU-hours.", "A calculation may also rest on runs that weren't added for it."]}}